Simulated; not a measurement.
{"formula": "Hf2Ta4Ga3C3", "space_group": "C2/c", "property": "plasma frequency and Fermi velocity", "method": {"name": "r²SCAN", "program": "The DFT code and BoltzTraP2 26.3.1", "known_error": "In our tests on 28 metals, its plasma frequencies missed the measured ones by 13% in the median and were mostly too high, most of all in the magnets Fe and FeSn, at 1.7 and 2.6 times the measured."}, "notes": ["BoltzTraP2 interpolated the bands from 1214 irreducible k-points. The sums over the Fermi surface are at 300 K, without spin–orbit coupling. The plasma frequency is Drude's, unscreened. All electrons are taken to have one mean free path λ, which isn't calculated. Correlations that make electrons heavier are left out."], "structure": {"cell": {"a": 9.462, "b": 5.459, "c": 14.035, "beta": 103.05}, "sites": [["Hf", "8f", 0.0482, 0.0817, 0.9007], ["Ta", "8f", 0.1123, 0.4123, 0.0869], ["Ta", "8f", 0.223, 0.4184, 0.4131], ["Ga", "4e", 0, 0.5435, 0.25], ["Ga", "8f", 0.1869, 0.1025, 0.2511], ["C", "4c", 0.25, 0.25, 0], ["C", "8f", 0.0838, 0.2512, 0.5]], "relaxed_in": "r²SCAN", "starting_structure": "a calculated one from the Open Quantum Materials Database"}, "values": {"plasma_frequency_eV": 3.26, "rms_fermi_velocity_1e5_m_per_s": 4.75, "resistivity_times_mean_free_path_1e-16_ohm_m2": 23.7, "lowest_plasma_frequency_eV": 2.44, "highest_plasma_frequency_eV": 3.67, "resistivity_times_mean_free_path_along_best_axis_1e-16_ohm_m2": 19.5, "resistivity_times_mean_free_path_along_worst_axis_1e-16_ohm_m2": 37.0}, "ground_state": {"method": "r²SCAN", "program": "dft", "energy_above_hull_meV_per_atom": 0, "magnetic_order": "none"}, "notes_on_the_results": {"notes": ["The plasma frequency is 3.67 eV at 2° from a, 3.51 along b and 2.44 at 2° from the normal to the ab plane, with a root mean square of 3.26. On their own k-mesh, these sums have 0.26 states per eV and atom at the Fermi level.", "The resistivity times λ is 19.5 × 10⁻¹⁶ Ω m² at 4° from a, 20.8 along b and 37.0 at 4° from the normal to the ab plane, with a harmonic mean of 23.7."]}, "run_times": {"this_property": ["r²SCAN single point with band energies, 8 runs (24 atoms, 147 k-points): from 25 s (bands at 64 k-points) to 94 s (bands at 320 k-points) on 16 vCPUs (AMD EPYC), summing to 8.9 min.", "BoltzTraP2, band interpolation and Boltzmann transport, 4 runs (24 atoms, 8 bands): from 3 s (64 irreducible k-points) to 9 s (1,214 irreducible k-points) on 4 vCPUs (AMD EPYC), summing to 21 s.", "Together these used 2.4 vCPU-hours."]}}